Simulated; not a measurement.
{"formula": "Ba2Rh6SnAs", "space_group": "R-3", "property": "plasma frequency and Fermi velocity", "method": {"name": "r²SCAN", "program": "The DFT code and BoltzTraP2 26.3.1", "known_error": "In our tests on 28 metals, its plasma frequencies missed the measured ones by 13% in the median and were mostly too high, most of all in the magnets Fe and FeSn, at 1.7 and 2.6 times the measured."}, "notes": ["BoltzTraP2 interpolated the bands from 1342 irreducible k-points. The sums over the Fermi surface are at 300 K, without spin–orbit coupling. The plasma frequency is Drude's, unscreened. All electrons are taken to have one mean free path λ, which isn't calculated. Correlations that make electrons heavier are left out."], "structure": {"cell": {"a": 6.602, "c": 16.715}, "sites": [["Ba", "6c", 0, 0, 0.3055], ["Rh", "18f", 0.0503, 0.253, 0.1337], ["Sn", "3a", 0, 0, 0], ["As", "3b", 0, 0, 0.5]], "relaxed_in": "r²SCAN", "starting_structure": "a calculated one from the Alexandria database"}, "values": {"plasma_frequency_eV": 2.49, "rms_fermi_velocity_1e5_m_per_s": 2.3, "resistivity_times_mean_free_path_1e-16_ohm_m2": 19.3, "lowest_plasma_frequency_eV": 1.72, "highest_plasma_frequency_eV": 2.8, "resistivity_times_mean_free_path_along_best_axis_1e-16_ohm_m2": 15.7, "resistivity_times_mean_free_path_along_worst_axis_1e-16_ohm_m2": 35.6}, "ground_state": {"method": "r²SCAN", "program": "dft", "energy_above_hull_meV_per_atom": 71, "magnetic_order": "none"}, "notes_on_the_results": {"notes": ["The plasma frequency is 2.80 eV in the ab plane and 1.72 along c, with a root mean square of 2.49. On their own k-mesh, these sums have 0.94 states per eV and atom at the Fermi level.", "The resistivity times λ is 15.7 × 10⁻¹⁶ Ω m² in the ab plane and 35.6 along c, with a harmonic mean of 19.3."]}, "run_times": {"this_property": ["r²SCAN single point with band energies, 8 runs (10 atoms, 6×6×6 k-mesh): from 13 s to 33 s (both of those: bands at 320 k-points) on 16 vCPUs, summing to 2.6 min.", "BoltzTraP2, band interpolation and Boltzmann transport, 4 runs (10 atoms, 5 bands): from 3 s (60 irreducible k-points) to 7 s (1,342 irreducible k-points) on 4 vCPUs (AMD EPYC), summing to 17 s.", "Together these used 43 vCPU-minutes."]}}